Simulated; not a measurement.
{"formula": "FeMoO4Cl", "space_group": "P4/nmm", "property": "altermagnetism and spin splitting", "method": {"name": "r²SCAN+U (U = 2.5 eV on Fe and 2.7 eV on Mo)", "program": "dft", "known_error": "Its classing of a given order agreed with a second analysis for all 137 antiferromagnets in our tests, so it is as sure as the calculated order and structure."}, "notes": ["The remaining notes are on the crystal's structure and ground state.", "In our tests on oxides, the gap in r²SCAN with a U missed measured ones by 0.5 eV on average, and was about as often too wide as too narrow.", "r²SCAN+U can choose the wrong magnetic order, or give one to a crystal that really has none."], "structure": {"origin_choice": 2, "cell": {"a": 6.712, "c": 5.276}, "sites": [["Fe", "2c", 0.25, 0.25, 0.2674], ["Mo", "2a", 0.75, 0.25, 0], ["O", "8i", 0.25, 0.5367, 0.1951], ["Cl", "2c", 0.25, 0.25, 0.6925]], "relaxed_in": "r²SCAN+U (U = 2.5 eV on Fe and 2.7 eV on Mo)", "starting_structure": "a measured one from the Crystallography Open Database"}, "values": {"is_altermagnet": false, "largest_spin_moment_within_a_sphere_μB": 3.93}, "ground_state": {"method": "r²SCAN+U", "program": "dft", "energy_above_hull_meV_per_atom": 0, "magnetic_order": "antiferromagnetic"}, "notes_on_the_results": {"notes": ["In the calculated order, spins are opposed in all of the Fe–Fe pairs at 5.28 Å and in half at 5.34 Å. The real crystal's pattern can be another.", "It isn't an altermagnet, since a translation takes one spin's atoms to the other's, which makes the two spins' bands the same at every k-point. None of the orders that were searched is one."]}}